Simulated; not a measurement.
{"conductor": "Nb (bcc)", "space_group": "Im-3m (229)", "shape": "a free-standing wire along [111]", "atoms_in_the_bare_cut's_repeat": "Nb4", "nominal_diameter_nm_at_r²SCAN's_lattice": 0.57, "series": ["The wires of Nb (bcc) along [111]"], "about": "The ballistic conductance counts the channels that are open along the current, with the atoms at rest. It's the most that this perfect periodic structure could pass, with ideal contacts, and isn't a resistivity: a real line conducts far less once it's longer than a mean free path, and roughness can scatter its surface's states most.", "method": "Plane-wave PAW DFT in VASP, in r²SCAN, PBEsol and RPBE, at 450 eV, with the datasets Nb_pv, about 11 Å of vacuum and no dipole correction. The structure is r²SCAN's, and in PBEsol and RPBE it's scaled evenly to that method's own bulk volume, without being relaxed again. The self-consistent run, which gives the work function, has a Gaussian smearing of 0.06 eV, and k-points that span 60 Å or more. In its fixed potential we took the bands and their slopes at 90 k-points in r²SCAN, on a mesh that is 5 times as fine near the Fermi level. Our own script then continued each level linearly across its cell of that mesh, found the chemical potential at 300 K, and averaged the number of open channels over the electrons' energies. The bulk's values are calculated likewise, along the same direction. The nominal diameter and cross-section are those of a cylinder that holds the conductor's atoms at the bulk's mean volume for an atom. The excess energy is at 0 K, over as much of the bulk crystal as its atoms make. 1 fΩ m² is 10⁻¹⁵ Ω m², and one quantum is 77.5 µS.", "structure_found_by": "Of the round cuts of about this diameter through the crystal, we took the one that breaks the fewest bonds for its girth, by a count of bonds and not by DFT. It keeps r²SCAN's bulk lattice along its axis, in the shortest repeat. PBEsol relaxed all its atoms, both as cut and from a shaken start with no symmetry. The shaken one ended no lower, to within 4 meV, so r²SCAN then relaxed the other. Longer repeats and other packings weren't searched, so it needn't be the lowest form, and a real wire might reconstruct or break up. r²SCAN's relaxation has 0.1 eV of smearing, and k-points that span 40 Å or more. With those it also tried a start with parallel moments and one with mixed signs. The cell is 0.083 eV lower with moments, so it was relaxed again with them, and the other methods start from those. Each method's final run also started from larger moments, whose state is taken, with no further relaxation, if it's over 3 meV lower. r²SCAN was also searched again with its final run's settings, from parallel and mixed moments, and the lowest settled state is taken if it's over 3 meV lower, in that method alone and with no further relaxation. Another magnetic order may be lower still.", "tests": "Our sums gave free electrons' exact conductance within 1% in one, two and three dimensions, but they can miscount at a node or a small gap, usually upwards, unless the mesh there is very fine. Several metals' bulk conductances are within about 1% of those that a second code, our DFT code, gave by another method, and CoSi's and CuAl2's within 3%. A finer mesh moved most tested bulks' by at most about 1%. In six wires, of Cu, Ru, Mo, NiAl, CoSi and NbAs, a cutoff of 600 eV, 5 Å more vacuum or denser k-points in the self-consistent run moved r²SCAN's conductance by at most 1.3%, its excess energy by 0.2% and its work function by 0.09 eV (2%). Two other settings matter more. ", "lab_check": "The conductance hasn't been checked against measurements. The work functions missed our check, on 24 clean faces of ten elements, in films of 1.5 nm or more, against Derry, Kern and Worth's recommended values (as arXiv:1902.07811 quotes them). On average r²SCAN's were 0.28 eV (5.9%) off, PBEsol's 0.20 eV (4.2%) and RPBE's 0.41 eV (8.7%), mostly too low, where our mark was 5%. Their changes between faces were 38 to 43% off, against a mark of 35%, though about 89% had the right sign.", "doubts": ["Some of these results are doubtful; see the notes after them."], "results": {"r²SCAN": {"ballistic_conductance_along": {"[111]": {"in_quanta_of_2e2_over_h": 3.36, "per_area_of_the_cross_section_per_fOhm_m2": 1.02, "the_bulk's_per_fOhm_m2": 1.85, "over_the_bulk's": 0.552, "quanta_with_the_chemical_potential_shifted_by_eV": {"-0.2": 3.83, "-0.1": 3.51, "+0.1": 4.27, "+0.2": 5.13}, "percent_in_the_up_spin": 69, "conductivity_over_the_bulk's_if_all_states_had_one_lifetime": 0.467}}, "density_of_states_at_the_chemical_potential_per_eV_and_atom_of_the_conductor": 0.917, "the_bulk's_density_of_states": 1.43, "work_function_eV": 3.72, "excess_energy_eV_per_atom": 2.084, "excess_energy_per_nominal_surface_J_m2": 2.6, "moments_in_the_atoms'_spheres_muB": {"least": 0.23, "most": 0.24, "sum": 0.94}}, "PBEsol": {"lengths_scaled_by": 0.9894, "ballistic_conductance_along": {"[111]": {"in_quanta_of_2e2_over_h": 4.67, "per_area_of_the_cross_section_per_fOhm_m2": 1.45, "the_bulk's_per_fOhm_m2": 1.92, "over_the_bulk's": 0.757, "quanta_with_the_chemical_potential_shifted_by_eV": {"-0.2": 4.32, "-0.1": 4.77, "+0.1": 5.41, "+0.2": 5.77}, "percent_in_the_up_spin": 54, "conductivity_over_the_bulk's_if_all_states_had_one_lifetime": 0.503}}, "density_of_states_at_the_chemical_potential_per_eV_and_atom_of_the_conductor": 1.42, "the_bulk's_density_of_states": 1.44, "work_function_eV": 3.85, "excess_energy_eV_per_atom": 2.165, "excess_energy_per_nominal_surface_J_m2": 2.76, "moments_in_the_atoms'_spheres_muB": {"least": 0.08, "most": 0.14, "sum": 0.44}}, "RPBE": {"lengths_scaled_by": 1.0061, "ballistic_conductance_along": {"[111]": {"in_quanta_of_2e2_over_h": 4.52, "per_area_of_the_cross_section_per_fOhm_m2": 1.36, "the_bulk's_per_fOhm_m2": 1.84, "over_the_bulk's": 0.739, "quanta_with_the_chemical_potential_shifted_by_eV": {"-0.2": 4.1, "-0.1": 4.66, "+0.1": 4.88, "+0.2": 6.01}, "percent_in_the_up_spin": 56, "conductivity_over_the_bulk's_if_all_states_had_one_lifetime": 0.537}}, "density_of_states_at_the_chemical_potential_per_eV_and_atom_of_the_conductor": 1.19, "the_bulk's_density_of_states": 1.55, "work_function_eV": 3.62, "excess_energy_eV_per_atom": 1.845, "excess_energy_per_nominal_surface_J_m2": 2.27, "moments_in_the_atoms'_spheres_muB": {"least": 0.06, "most": 0.2, "sum": 0.52}}, "PBEsol+SOC": {"no_result": "It's magnetic in PBEsol, and we added spin–orbit coupling only where there are no moments."}}, "agreement_on_the_conductance_per_area": {"[111]": {"range_across_methods_as_percent_of_their_mean": 34, "it_is": "below the bulk's in every method"}}, "inside_the_wire": {"about": "In r²SCAN. The shares of the conductance along [111] weigh each state by its projections on the atoms' spheres, which favour d orbitals.", "a_bond_joins_atoms_of_the_ideal_cut_within_A": 3.45, "percent_of_the_bulk's_bonds_lost": 50, "mean_change_in_a_bond's_length_percent": -4.6, "widest_distance_across_between_nuclei_A": 4.1, "percent_of_atoms_that_lost_a_bond": 100, "percent_of_the_conductance_on_those": 100}, "structure_in_r²SCAN": {"repeat_A": [[2.8751, 0.0, 0.0]], "currents'_directions": {"[111]": [1.0, 0.0, 0.0]}, "atoms_A": [["Nb", -0.15, 4.582, 5.661], ["Nb", 1.108, 3.268, 7.936], ["Nb", 1.917, 2.149, 5.773], ["Nb", 1.917, 5.701, 7.824]], "their_moments_muB": [0.22, 0.22, 0.27, 0.27]}, "notes_on_the_results": {"doubts": ["It has moments in r²SCAN, unlike the bulk in these runs. r²SCAN tends to overestimate a metal's moments, so they may be too large or spurious."]}, "run_times": ["r²SCAN relaxation of a bulk crystal, in VASP, 2 runs (1 atoms): 17 to 34 s each on 16 vCPUs (AMD EPYC).", "r²SCAN bands of a bulk crystal, in VASP (1 atoms): 292 s on 16 vCPUs (Intel Xeon).", "PBEsol relaxation of a bulk crystal, in VASP, 2 runs (1 atoms): 4 to 11 s each on 16 vCPUs (AMD EPYC).", "PBEsol bands of a bulk crystal, in VASP (1 atoms): 96 s on 16 vCPUs (AMD EPYC).", "RPBE relaxation of a bulk crystal, in VASP, 2 runs (1 atoms): 6 to 15 s each on 16 vCPUs (AMD EPYC, Intel Xeon).", "RPBE bands of a bulk crystal, in VASP (1 atoms): 129 s on 16 vCPUs (AMD EPYC).", "PBEsol bands with spin–orbit coupling of a bulk crystal, in VASP (1 atoms): 426 s on 16 vCPUs (AMD EPYC).", "PBEsol relaxation of a wire, in VASP, 2 runs (4 atoms): 71 s each on 16 vCPUs (AMD EPYC).", "r²SCAN relaxation of a wire, in VASP, 2 runs (4 atoms): 102 to 172 s each on 16 vCPUs (AMD EPYC).", "r²SCAN single point of a wire, in VASP, 5 runs (4 atoms): 221 to 1,199 s each on 16 vCPUs (AMD EPYC, Intel Xeon).", "r²SCAN bands of a wire, in VASP (4 atoms): 791 s on 16 vCPUs (AMD EPYC).", "r²SCAN single point of a bulk crystal, in VASP (1 atoms): 39 s on 16 vCPUs (AMD EPYC).", "PBEsol bands of a wire, in VASP (4 atoms): 341 s on 16 vCPUs (Intel Xeon).", "PBEsol single point of a wire, in VASP (4 atoms): 49 s on 16 vCPUs (AMD EPYC).", "PBEsol single point of a bulk crystal, in VASP (1 atoms): 15 s on 16 vCPUs (AMD EPYC).", "RPBE bands of a wire, in VASP (4 atoms): 368 s on 16 vCPUs (AMD EPYC).", "RPBE single point of a wire, in VASP (4 atoms): 134 s on 16 vCPUs (Intel Xeon).", "RPBE single point of a bulk crystal, in VASP (1 atoms): 20 s on 16 vCPUs (AMD EPYC)."]}